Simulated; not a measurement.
{"formula": "Fr3CuCl5", "space_group": "I4/mcm", "property": "orbital make-up of the electronic states", "method": {"name": "r²SCAN+rVV10, with Löwdin's projections of the states", "program": "our DFT code", "known_error": "In our tests on 61 crystals, our DFT code and VASP agreed within 0.05 eV on a centre and 1 point on a share nine times in ten, but another choice of orbitals often changes a share by 10 to 60% of itself, and typically moves a centre by 0.1 eV, or by 0.3 for an early metal's d and 0.7 for a metal's p."}, "notes": ["Our DFT code projects the states on free atoms' orbitals, made orthogonal by Löwdin's method, and our own script averages over energy, so counts and shares are approximate.", "A shell's centre is the mean energy of the middle 80% of its filled states, over all its element's atoms, and its marks are the means around their 10% and 90% points. Its count includes its share of the bonds, so a formally empty shell has one too.", "Energies are from the valence-band top, and states are counted down to −12 eV, or −17 for Cl 3p. A shell may have gaps between its marks, so its centre is a mean and needn't be a level. Weight in a distant band can pull a mark far out, and the centre too.", "The shares of the highest filled and the lowest empty state are means over any states that are degenerate with them. Those within 0.3 eV can differ, since a flatter band nearby can outweigh that state.", "The rest of the states lies in shells that aren't named, such as most elements' outer s, or in no orbital, as between the atoms. Most metals' empty p shells aren't projected on, so their neighbours' counts and shares take in part of that weight.", "The values leave out spin–orbit coupling.", "The remaining notes are on the crystal's structure and ground state.", "Nearly all the compounds of Fr from which the hull is built are copies of like elements' compounds, so a missing competing phase is likelier than usual.", "r²SCAN binds monovalent Cu in halides too weakly against divalent Cu and the metal, by 0.3 to 0.5 eV for each Cu atom in our tests against measurement. So it makes the real CuCl, CuBr and CuI unstable, and halides with less Cu too stable.", "Without a U, the gap in r²SCAN+rVV10 of a compound with moments on an open d shell can be several times too narrow.", "r²SCAN+rVV10 can choose the wrong magnetic order, or give one to a crystal that really has none."], "caution": "The crystal's structure or ground state is in some doubt; see the notes after the results.", "structure": {"cell": {"a": 9.461, "c": 13.731}, "sites": [["Fr", "4a", 0, 0, 0.25], ["Fr", "8h", 0.161, 0.661, 0], ["Cu", "4b", 0, 0.5, 0.25], ["Cl", "4c", 0, 0, 0], ["Cl", "16l", 0.1449, 0.6449, 0.3307]], "relaxed_in": "r²SCAN+rVV10", "starting_structure": "a guess, made by putting other elements into another crystal's structure, with its cell estimated from like compounds, by learned potentials and a fit to DFT's volumes"}, "values": {"filled_shells": {"Cu 3d": {"electrons_per_atom": 9.3, "centre_eV": -2.11, "lower_mark_eV": -3.6, "upper_mark_eV": -0.3}, "Cl 3p": {"electrons_per_atom": 5.7, "centre_eV": -1.55, "lower_mark_eV": -3.5, "upper_mark_eV": -0.4}}, "shares_within_0.3_eV_of_the_valence_band_top_percent": {"Cl 3p": 63, "Cu 3d": 34, "the rest": 3}, "shares_within_0.3_eV_of_the_conduction_band_bottom_percent": {"Cu 3d": 55, "Cl 3p": 42, "the rest": 3}, "shares_of_the_highest_filled_state_percent": {"Cl 3p": 61, "Cu 3d": 37, "the rest": 2}, "shares_of_the_lowest_empty_state_percent": {"Cu 3d": 59, "Cl 3p": 36, "the rest": 5}, "other_spins_edge_below_the_valence_band_top_eV": 0.18, "other_spins_edge_above_the_conduction_band_bottom_eV": 4.07, "top_and_bottom_have_opposite_spins": false}, "ground_state": {"method": "r²SCAN+rVV10", "program": "our DFT code", "energy_above_hull_meV_per_atom": 24, "magnetic_order": "ferromagnetic", "kind_of_order_is_decided_in_this_method": false}, "notes_on_the_results": {"notes": ["The remaining notes are on the crystal's structure and ground state.", "The magnetic order is undecided, since the lowest states are too close to rank with confidence.", "The gap depends on the order: in r²SCAN+rVV10 and on the same k-points, another state, with opposed spins and no net moment, has a gap that is 0.10 eV wider."]}, "run_times": {"this_property": ["Our DFT code, r²SCAN+rVV10 single point with density of states (18 atoms, 5×5×5 k-mesh, 8×8×8 k-mesh for the density of states, spin-polarised): 3.2 min on 16 vCPUs (Intel Xeon)."]}}